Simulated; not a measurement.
{"formula": "In2O3", "crystal": "In2O3", "space_group": "Ia-3", "property": "how much a point defect lowers the lattice thermal conductivity", "of": {"defect": "As on O's site", "site": "48e (0.0954, 0.1402, 0.6321)", "charge": 3, "unpaired_electrons": 0, "guest's_distance_from_that_site_in_r²SCAN_Å": 1.68, "masses_amu": {"As": 74.9, "O": 16.0}, "1e20_per_cm3_as_percent_of_the_atoms": 0.13}, "series": ["Defects on O's site in In2O3, at a charge of +3, as scatterers of heat", "As on O's site in In2O3, at each charge, as a scatterer of heat", "As on O's site in different crystals, at a charge of +3, as a scatterer of heat"], "method": {"programs": "VASP 6.6.1 for the forces, phono3py 4.13 for three-phonon scattering and the Boltzmann equation, FourPhonon 1.3 for four-phonon scattering, and our own scripts for the sum over the three lowest branches, isotope scattering (by Tamura's formula), relaxations, force constants and T-matrix", "steps": ["The defect's spin and starting structure were taken from a separate search of ours in VASP, among several structures. By that search's energies in r²SCAN, set against HSE06's band edges, this is its stable charge for Fermi levels from 1.51 to 2 eV above the valence-band top, in a gap of 2.61 eV.", "It was relaxed in r²SCAN in supercells of 80 and 160 sites, and from r²SCAN's structure in HSE06 and in PBEsol in 80, each at that method's own lattice constants, in a uniform background charge. Its distances and stretching constants are given for the large supercell in r²SCAN, and for the small one in the other two.", "In each of those, force constants were calculated for the guest and its first neighbours, and for any far-moved or spin-bearing atoms and their neighbours, by moves of ±0.02 Å, with symmetry used for equivalent atoms. In r²SCAN's small supercell that was done for the nearest 22 atoms, out to about the second neighbours, and every method takes the outer ones' part from there. HSE06 and PBEsol take the change from the small supercell to the large one from r²SCAN. Further out, to about 9 Å, the change in the force constants comes from the defect's strain and the pure crystal's third-order constants.", "Each phonon's rate of scattering is the T-matrix's, which holds to all orders for one defect in an endless crystal (after Mingo and others, 2010). It's averaged over the defect's orientations, multiplied by the concentration, and added to the phonon's other rates. A rate that is given for a frequency is a weighted mean over the phonons within about 12% of it, each scaled to it as the fourth power (or within about 20% and as the square, for the pure crystal's). So near a sharp resonance it can be far from the rate at that very frequency. Mass and bonds interfere, so their separate parts don't add up to the whole. A resonance here is a frequency at which one scattering channel's phase shift rises through an odd multiple of π/2, where that channel scatters as strongly as it can. It may be sharp or very broad, and is counted only if the shift goes on by at least 0.1π before it falls back. The shifts are found with the crystal's spectrum smoothed over about 0.2% of its highest frequency, so a resonance that needs a sharper feature of that spectrum, such as a flat band's edge, isn't counted. In 200 tests on coarser grids of frequencies and wavevectors, 96% gave the same result within 3%. In the others the lowest resonance moved by up to 60%, or was found on only one grid.", "The pure crystal was relaxed in each method, at 0 K and with no thermal expansion. HSE06's was relaxed in r²SCAN with the hybrid's change in the forces and stress added, as found in a supercell of 80 atoms.", "Its harmonic force constants come from moving each atom by ±0.02 Å, in r²SCAN in a supercell of 160 atoms. HSE06's and PBEsol's are those, plus the method's own difference from r²SCAN in 80 atoms. Each supercell has one k-point, away from Γ, and a cutoff of 420 eV. The dipoles' long-range part has VASP's Born charges in PBEsol, and the electronic permittivity in r²SCAN from our DFT code. It's multiplied by 1.06 in HSE06 and 0.88 in PBEsol, as fitted to their distant force constants.", "Its third- and fourth-order constants were fitted to the forces in small, randomly shaken supercells, in r²SCAN and in PBEsol. HSE06 has no fit of its own. It takes r²SCAN's, with the third order multiplied by 1.03, the ratio of the two methods' cubic forces in one shaken supercell.", "The conductivity is the lattice's alone, with three-phonon, four-phonon and natural isotope scattering, and is a mean over directions unless one is named. Relaxation times were summed over a mesh of 343 wavevectors, except in the three lowest branches, which our own script summed over 6,000 distinct ones that crowd towards Γ. There the three- and four-phonon rates are interpolated, with the three-phonon ones near Γ calculated on meshes two and four times as fine. For longer waves than were calculated, both are taken to fall as the square of the frequency. What the full solution of the Boltzmann equation adds to the relaxation times' result was taken from a mesh of 125 wavevectors, and the tunnelling between branches was added."], "known_error": "This method missed our pass mark against measurements at 300 K. For 11 impurities that give few free carriers, r²SCAN's added thermal resistivity is typically off by a factor of 1.6, either way, where the mark was 1.5. The worst three are off by 2.5 to 3, and the conductivity itself typically by 22%. Of 21 pairs of their samples that differ clearly, 15 are in the right order. A twelfth impurity gave no result. No oxide is in that check. It's much worse for dopants that give free carriers. For five in Si, 3C-SiC and GaN, the measured added resistivity is typically four times r²SCAN's, and can be far more, probably because the carriers' own scattering is left out. So these values aren't those of a crystal with that many free carriers. The change in the force constants is cut off beyond the nearest atoms, in every method alike. Against r²SCAN's own forces for a frozen sound wave, on ten dopants, that put the bonds' part of the scattering off by about 10% in the middle of the acoustic band, and by a typical factor of 1.5 (2.7 at worst) at the lowest frequencies tested, either way. Against published calculations of 12 defects, r²SCAN's added resistivity is within 40% for nine. For three shallow dopants it's about two to four times smaller than theirs, which we haven't explained."}, "results": {"r²SCAN": {"mean_conductivity_at_300_K_without_free_carriers_W_per_m_K": {"pure": 12.9, "1e17 per cm³": 12.9, "1e18 per cm³": 12.7, "1e19 per cm³": 11.4, "1e20 per cm³": 7.21, "1e21 per cm³": 3.37}, "defects_per_cm3_that_lower_it_by": {"a tenth": 8.1e+18, "half": 1.5e+20}, "with_1e20_defects_per_cm3": {"fall_at_300_K_percent": 44, "added_thermal_resistivity_at_300_K_m_K_per_kW": 61, "conductivity_at_300_K_with_part_of_the_scattering_W_per_m_K": {"the change of mass alone": 12.6, "the change of the bonds alone": 7.41}, "other_conductivities_W_per_m_K": {"at 200 K": {"pure": 22.4, "with_defects": 9.88}, "at 400 K": {"pure": 9.29, "with_defects": 5.91}, "at 600 K": {"pure": 6.12, "with_defects": 4.47}, "with boundaries that limit free paths to 20 nm, at 300 K": {"pure": 3.85, "with_defects": 2.79}, "with boundaries that limit free paths to 100 nm, at 300 K": {"pure": 6.41, "with_defects": 3.79}, "with boundaries that limit free paths to 1000 nm, at 300 K": {"pure": 10.1, "with_defects": 5.33}}, "below_which_half_of_the_heat_is_carried_by_relaxation_times_at_300_K": {"frequency_THz": {"pure": 1.6}, "free_path_nm": {"pure": 140}}, "mean_scattering_rates_of_phonons_at_300_K_per_ns": {"0.5 THz": {"by_the_defects": 0.32, "by_their_mass_alone": 0.0041, "by_their_bonds_alone": 0.31, "in_the_pure_crystal": 4.0}, "1 THz": {"by_the_defects": 7.3, "by_their_mass_alone": 0.067, "by_their_bonds_alone": 6.5, "in_the_pure_crystal": 14}, "1.5 THz": {"by_the_defects": 110, "by_their_mass_alone": 0.37, "by_their_bonds_alone": 81, "in_the_pure_crystal": 30}, "2 THz": {"by_the_defects": 150, "by_their_mass_alone": 1.4, "by_their_bonds_alone": 150, "in_the_pure_crystal": 52}, "3 THz": {"by_the_defects": 180, "by_their_mass_alone": 5.3, "in_the_pure_crystal": 110}, "4 THz": {"by_the_defects": 160, "by_their_mass_alone": 8.6, "by_their_bonds_alone": 150, "in_the_pure_crystal": 190}}}, "lowest_resonance": {"frequency_THz": 1.7}, "the_guest's_neighbours": [{"to": "1 O", "distance_Å": 1.83, "stretching_constant_eV_per_Å2": 14.6}, {"to": "1 O", "distance_Å": 1.84, "stretching_constant_eV_per_Å2": 13.7}, {"to": "1 In", "distance_Å": 2.55, "stretching_constant_eV_per_Å2": 8.6}, {"to": "1 In", "distance_Å": 2.85, "stretching_constant_eV_per_Å2": 3.5}, {"to": "1 In", "distance_Å": 3.4, "stretching_constant_eV_per_Å2": 0.9}, {"to": "1 In", "distance_Å": 3.73, "stretching_constant_eV_per_Å2": 0.5}], "O's_neighbours_in_the_pure_crystal": [{"to": "1 In", "distance_Å": 2.14, "stretching_constant_eV_per_Å2": 6.1}, {"to": "1 In", "distance_Å": 2.19, "stretching_constant_eV_per_Å2": 4.3}, {"to": "1 In", "distance_Å": 2.21, "stretching_constant_eV_per_Å2": 3.6}, {"to": "1 In", "distance_Å": 2.23, "stretching_constant_eV_per_Å2": 3.3}], "principal_stiffnesses_against_moving_that_atom_alone_eV_per_Å2": {"As": [13.9, 19.4, 22.6], "O in the pure crystal": [8.9, 9.8, 16.5]}}, "HSE06": {"mean_conductivity_at_300_K_without_free_carriers_W_per_m_K": {"pure": 12.3, "1e17 per cm³": 12.3, "1e18 per cm³": 12.1, "1e19 per cm³": 10.9, "1e20 per cm³": 7.1, "1e21 per cm³": 3.39}, "defects_per_cm3_that_lower_it_by": {"a tenth": 8.9e+18, "half": 1.7e+20}, "with_1e20_defects_per_cm3": {"fall_at_300_K_percent": 42, "added_thermal_resistivity_at_300_K_m_K_per_kW": 59, "conductivity_at_300_K_with_part_of_the_scattering_W_per_m_K": {"the change of mass alone": 12.0, "the change of the bonds alone": 7.29}, "other_conductivities_W_per_m_K": {"at 200 K": {"pure": 21.1, "with_defects": 9.74}, "at 400 K": {"pure": 8.93, "with_defects": 5.82}, "at 600 K": {"pure": 5.99, "with_defects": 4.45}, "with boundaries that limit free paths to 20 nm, at 300 K": {"pure": 3.85, "with_defects": 2.81}, "with boundaries that limit free paths to 100 nm, at 300 K": {"pure": 6.29, "with_defects": 3.78}, "with boundaries that limit free paths to 1000 nm, at 300 K": {"pure": 9.77, "with_defects": 5.31}}, "below_which_half_of_the_heat_is_carried_by_relaxation_times_at_300_K": {"frequency_THz": {"pure": 1.6}, "free_path_nm": {"pure": 130}}, "mean_scattering_rates_of_phonons_at_300_K_per_ns": {"2 THz": {"by_their_mass_alone": 1.2, "in_the_pure_crystal": 55}, "3 THz": {"by_the_defects": 180, "by_their_mass_alone": 5.1, "in_the_pure_crystal": 120}, "4 THz": {"by_their_mass_alone": 7.8, "by_their_bonds_alone": 160, "in_the_pure_crystal": 210}}}, "lowest_resonance": {"frequency_THz": 1.8}, "the_guest's_neighbours": [{"to": "1 O", "distance_Å": 1.81, "stretching_constant_eV_per_Å2": 16.4}, {"to": "1 O", "distance_Å": 1.83, "stretching_constant_eV_per_Å2": 15.4}, {"to": "1 In", "distance_Å": 2.53, "stretching_constant_eV_per_Å2": 9.4}, {"to": "1 In", "distance_Å": 2.83, "stretching_constant_eV_per_Å2": 3.8}, {"to": "1 In", "distance_Å": 3.45, "stretching_constant_eV_per_Å2": 0.9}, {"to": "1 In", "distance_Å": 3.78, "stretching_constant_eV_per_Å2": 0.6}], "O's_neighbours_in_the_pure_crystal": [{"to": "1 In", "distance_Å": 2.13, "stretching_constant_eV_per_Å2": 5.9}, {"to": "1 In", "distance_Å": 2.18, "stretching_constant_eV_per_Å2": 4.2}, {"to": "1 In", "distance_Å": 2.21, "stretching_constant_eV_per_Å2": 3.4}, {"to": "1 In", "distance_Å": 2.22, "stretching_constant_eV_per_Å2": 3.3}], "principal_stiffnesses_against_moving_that_atom_alone_eV_per_Å2": {"As": [14.8, 21.0, 24.7], "O in the pure crystal": [9.1, 10.1, 16.7]}}, "PBEsol": {"mean_conductivity_at_300_K_without_free_carriers_W_per_m_K": {"pure": 12.2, "1e17 per cm³": 12.2, "1e18 per cm³": 12.0, "1e19 per cm³": 10.7, "1e20 per cm³": 6.63, "1e21 per cm³": 3.08}, "defects_per_cm3_that_lower_it_by": {"a tenth": 7.4e+18, "half": 1.3e+20}, "with_1e20_defects_per_cm3": {"fall_at_300_K_percent": 46, "added_thermal_resistivity_at_300_K_m_K_per_kW": 69, "conductivity_at_300_K_with_part_of_the_scattering_W_per_m_K": {"the change of mass alone": 11.9, "the change of the bonds alone": 6.8}, "other_conductivities_W_per_m_K": {"at 200 K": {"pure": 21.1, "with_defects": 8.98}, "at 400 K": {"pure": 8.81, "with_defects": 5.46}, "at 600 K": {"pure": 5.85, "with_defects": 4.18}, "with boundaries that limit free paths to 20 nm, at 300 K": {"pure": 3.67, "with_defects": 2.65}, "with boundaries that limit free paths to 100 nm, at 300 K": {"pure": 6.1, "with_defects": 3.55}, "with boundaries that limit free paths to 1000 nm, at 300 K": {"pure": 9.62, "with_defects": 4.91}}, "below_which_half_of_the_heat_is_carried_by_relaxation_times_at_300_K": {"frequency_THz": {"pure": 1.5}, "free_path_nm": {"pure": 130}}, "mean_scattering_rates_of_phonons_at_300_K_per_ns": {"0.5 THz": {"by_the_defects": 0.42, "by_their_mass_alone": 0.0045, "by_their_bonds_alone": 0.41, "in_the_pure_crystal": 4.2}, "1 THz": {"by_the_defects": 12, "by_their_mass_alone": 0.074, "by_their_bonds_alone": 10, "in_the_pure_crystal": 14}, "1.5 THz": {"by_the_defects": 160, "by_their_mass_alone": 0.41, "by_their_bonds_alone": 140, "in_the_pure_crystal": 31}, "2 THz": {"by_the_defects": 150, "by_their_mass_alone": 1.6, "by_their_bonds_alone": 150, "in_the_pure_crystal": 56}, "3 THz": {"by_their_mass_alone": 5.5, "by_their_bonds_alone": 160, "in_the_pure_crystal": 120}, "4 THz": {"by_the_defects": 150, "by_their_mass_alone": 8.9, "by_their_bonds_alone": 150, "in_the_pure_crystal": 190}}}, "lowest_resonance": {"frequency_THz": 1.5}, "the_guest's_neighbours": [{"to": "1 O", "distance_Å": 1.84, "stretching_constant_eV_per_Å2": 13.6}, {"to": "1 O", "distance_Å": 1.85, "stretching_constant_eV_per_Å2": 12.9}, {"to": "1 In", "distance_Å": 2.55, "stretching_constant_eV_per_Å2": 8.2}, {"to": "1 In", "distance_Å": 2.85, "stretching_constant_eV_per_Å2": 3.2}, {"to": "1 In", "distance_Å": 3.44, "stretching_constant_eV_per_Å2": 0.7}, {"to": "1 In", "distance_Å": 3.75, "stretching_constant_eV_per_Å2": 0.5}], "O's_neighbours_in_the_pure_crystal": [{"to": "1 In", "distance_Å": 2.14, "stretching_constant_eV_per_Å2": 5.8}, {"to": "1 In", "distance_Å": 2.19, "stretching_constant_eV_per_Å2": 4.2}, {"to": "1 In", "distance_Å": 2.21, "stretching_constant_eV_per_Å2": 3.5}, {"to": "1 In", "distance_Å": 2.23, "stretching_constant_eV_per_Å2": 3.3}], "principal_stiffnesses_against_moving_that_atom_alone_eV_per_Å2": {"As": [12.6, 17.7, 21.0], "O in the pure crystal": [8.4, 9.3, 15.6]}}}, "structure": {"host": {"cell_in_Å": {"r²SCAN": {"a": 10.176}, "HSE06": {"a": 10.151}, "PBEsol": {"a": 10.17}}, "sites_in_r²SCAN": [["In", "8a", 0.0, 0.0, 0.0], ["In", "24d", 0.2838, 0.0, 0.25], ["O", "48e", 0.0954, 0.1402, 0.6321]], "starting_structure": "a measured one from the Crystallography Open Database"}, "the_guest's_place_in_r²SCAN_as_fractions_of_the_cell": [0.957, 0.07, 0.574], "nearby_atoms_in_r²SCAN_in_Å_from_the_guest_with_x_along_a_and_y_in_the_plane_of_a_and_b": [["As", 0.0, 0.0, 0.0], ["O", -0.9, -1.46, 0.63], ["O", -0.92, 0.62, -1.47], ["In", 1.44, -1.45, -1.52], ["In", 0.3, 1.84, 2.15], ["O", 2.03, -2.26, 0.39], ["O", -0.46, -2.19, -2.17], ["O", 1.97, 0.44, -2.38], ["O", -0.51, 3.02, 0.58], ["O", -0.96, 0.22, 2.99], ["In", -2.53, -0.68, 1.84], ["In", -2.15, 2.25, -0.72], ["O", -3.23, 0.66, 0.22], ["In", 2.72, -0.84, 1.86], ["In", 0.46, 1.89, -2.96], ["In", -2.07, -2.88, -0.77]]}, "notes": {"on all the methods": ["These values are for this defect alone, spread at random, with no clusters or precipitates. The higher concentrations may be far more than the crystal can dissolve.", "A charged defect comes with free carriers or with other defects that balance its charge, and their own scattering is left out, as is any heat that carriers conduct. For a shallow dopant, the free carriers can scatter more than the dopant does.", "The charge's pull on the ions is included only within the supercell. In 16 tests in r²SCAN, carrying it on to 11 Å by Coulomb's law typically raised the added resistivity by about 10% (from −4 to +21%), so it's probably a little low here, unless other charges screen that pull. The rates at the lowest frequencies typically rose by half, and at most nearly threefold, while some others fell. In 56 more tests it moved the lowest resonance by over 10% in about a tenth, and at most by a factor of two.", "In r²SCAN the guest has moved 1.7 Å off the site of the O that it replaces, so it isn't a plain substitution, and is more like an interstitial beside a vacancy.", "Spin–orbit coupling is left out.", "In r²SCAN, the added resistivity at 1e20 per cm³ changes by 4% without the finest mesh of wavevectors, by relaxation times, and by 0.92% if the second neighbours' own force constants come from the strain alone.", "The pure crystal's own force constants and scattering rates were calculated once beforehand, in 3,267 core-hours, which the runs below leave out.", "VASP prints its BRMIX warning once in a charged cell's first, rough run, since that starts from neutral atoms' density. That one is harmless."]}, "run_times": ["r²SCAN relaxation in VASP (80 atoms): 1,578 s on 16 vCPUs (Intel Xeon).", "r²SCAN force constants in VASP, 8 runs (80 atoms): 1,171 to 2,737 s each on 16 vCPUs (AMD EPYC, Intel Xeon).", "the change in the force constants, and the supercell's stability, 8 runs: 1 to 3 s each on 4 vCPUs (AMD EPYC, Intel Xeon).", "r²SCAN relaxation in VASP, 3 runs (160 atoms): 1,150 to 2,523 s each on 32 vCPUs (AMD EPYC).", "r²SCAN force constants in VASP, 19 runs (160 atoms): 2,535 to 7,209 s each on 32 vCPUs (AMD EPYC, Intel Xeon).", "the change in the force constants, matched between the supercells, 3 runs: 2 to 4 s each on 4 vCPUs (AMD EPYC).", "the T-matrix, and the Boltzmann equation in phono3py, 3 runs: 311 to 440 s each on 16 vCPUs (AMD EPYC, Intel Xeon).", "the scattering's phase shifts, for any resonances, 3 runs: 99 to 116 s each on 16 vCPUs (AMD EPYC).", "HSE06 relaxation in VASP, 2 runs (80 atoms): 379 to 1,780 s each on 32 vCPUs (Intel Xeon).", "HSE06 force constants in VASP, 19 runs (80 atoms): 1,375 to 2,423 s each on 32 vCPUs (AMD EPYC, Intel Xeon).", "PBEsol relaxation in VASP (80 atoms): 421 s on 16 vCPUs (AMD EPYC).", "PBEsol force constants in VASP, 3 runs (80 atoms): 436 to 3,252 s each on 16 vCPUs (AMD EPYC)."]}